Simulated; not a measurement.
{"formula": "Bi2O2S", "space_group": "P-3m1", "property": "Seebeck coefficient against doping and temperature", "of": {"carriers": "holes"}, "method": {"name": "Boltzmann equation at a constant relaxation time, on r²SCAN's bands with spin–orbit coupling", "program": "The DFT code and BoltzTraP2 26.3.1", "known_error": "In our only tests with gaps over 1 eV in r²SCAN, on three oxides and TiCoSb, whose gaps reach 2.2 eV, it fell short of all 14 measured coefficients, typically by a third."}, "notes": ["BoltzTraP2 interpolated the bands from 414 k-points that symmetry leaves distinct, and misses further points near the edges by about 1 meV.", "Each mass is that of one parabolic band with as many holes and the same conductivity or Seebeck coefficient.", "The values without an axis are for grains of all orientations side by side.", "While one sign of carrier conducts, the coefficient depends on how the relaxation time changes with energy, and not on its length. The second set of values has scattering in proportion to the density of states, which in doped crystals missed measurements by more, nearly always falling short, and sometimes had the wrong sign.", "Doping only moves the Fermi level in the static crystal's bands, which is crude at 10²¹ per cm³. Phonon drag and polarons are left out, and whether the crystal can be so doped or so heated isn't calculated.", "The remaining notes are on the crystal's structure and ground state.", "Without spin–orbit coupling, the gap in r²SCAN of a compound of Pb, Bi or Po can be far wider than the real one, as it is in PbTe and Bi₂Te₃.", "With spin–orbit coupling a gap in r²SCAN is usually too narrow, so it needn't be nearer the real one than the gap without."], "caution": "Some of these results are doubtful; see the notes after them.", "structure": {"cell": {"a": 3.964, "c": 6.794}, "sites": [["Bi", "2d", "1/3", "2/3", 0.2788], ["O", "2d", "1/3", "2/3", 0.6205], ["S", "1a", 0, 0, 0]], "relaxed_in": "r²SCAN", "starting_structure": "a calculated one from the Open Quantum Materials Database"}, "values": {"net_doping_per_cm3": [1e+18, 1e+19, 1e+20, 1e+21], "seebeck_coefficient_microvolt_per_K": {"300 K": [627, 431, 250, 100], "600 K": [738, 540, 344, 160], "900 K": [782, 586, 389, 196]}, "seebeck_coefficient_with_scattering_by_density_of_states_microvolt_per_K": {"300 K": [518, 322, 144, 65], "600 K": [648, 450, 259, 108], "900 K": [704, 516, 321, 143]}, "seebeck_coefficient_by_axis_microvolt_per_K": {"a": {"300 K": [602, 406, 227, 96], "600 K": [725, 527, 333, 156], "900 K": [776, 580, 383, 193]}, "c": {"300 K": [724, 525, 319, 107], "600 K": [766, 568, 368, 166], "900 K": [793, 597, 399, 199]}}, "conductivity_over_relaxation_time_1e18_per_ohm_m_s": {"300 K": [0.027, 0.27, 2.7, 26], "600 K": [0.026, 0.26, 2.6, 25], "900 K": [0.023, 0.23, 2.3, 22]}, "conductivity_over_relaxation_time_by_axis_1e18_per_ohm_m_s": {"a": {"300 K": [0.032, 0.32, 3.0, 25], "600 K": [0.026, 0.26, 2.6, 23], "900 K": [0.023, 0.23, 2.2, 21]}, "c": {"300 K": [0.016, 0.16, 2.0, 29], "600 K": [0.025, 0.25, 2.5, 27], "900 K": [0.024, 0.24, 2.4, 24]}}, "undoped_seebeck_coefficient_microvolt_per_K": {"900 K": -344}, "undoped_seebeck_coefficient_with_scattering_by_density_of_states_microvolt_per_K": {"900 K": -687}, "undoped_seebeck_coefficient_by_axis_microvolt_per_K": {"a": {"900 K": -354}, "c": {"900 K": -324}}, "undoped_conductivity_over_relaxation_time_1e18_per_ohm_m_s": {"900 K": 0.0018}, "undoped_conductivity_over_relaxation_time_by_axis_1e18_per_ohm_m_s": {"a": {"900 K": 0.0017}, "c": {"900 K": 0.0018}}, "undoped_carriers_of_each_sign_per_cm3": {"900 K": 2.5e+16}, "fermi_level_below_the_valence_band_top_eV": {"300 K": [-0.11, -0.05, 0.02, 0.12], "600 K": [-0.29, -0.17, -0.05, 0.1], "900 K": [-0.5, -0.33, -0.14, 0.06]}, "conductivity_mass_in_electron_masses": {"300 K": [1.1, 1.1, 1.1, 1.1], "600 K": [1.1, 1.1, 1.1, 1.1], "900 K": [1.2, 1.2, 1.2, 1.3]}, "seebeck_mass_in_electron_masses": {"300 K": [2.8, 2.8, 3.1, 3.6], "600 K": [3.3, 3.3, 3.4, 3.3], "900 K": [3.2, 3.2, 3.2, 3.1]}, "highest_power_factor_over_relaxation_time_1e10_W_per_m_K2_s": {"300 K": 28, "600 K": 63, "900 K": 84}, "doping_at_that_power_factor_per_cm3": {"300 K": 6e+20, "600 K": 1e+21, "900 K": 1e+21}, "seebeck_coefficient_at_that_power_factor_microvolt_per_K": {"300 K": 129, "600 K": 160, "900 K": 196}, "gap_of_these_bands_eV": 1.46}, "ground_state": {"method": "r²SCAN", "program": "dft", "energy_above_hull_meV_per_atom": 40, "magnetic_order": "none"}, "notes_on_the_results": {"notes": ["The bands have a gap of 1.46 eV, against a gap of 1.95 eV without spin–orbit coupling.", "Within 0.3 eV of their top, the valence bands have maxima at Γ (one valley) and at M (3 valleys, 0.06 eV lower). Valleys with a barrier of under 15 meV between them count as one.", "At 900 K and light doping, the undoped crystal's own electrons and holes shrink the second set's values, which then hang on the gap.", "The undoped values hang on the gap, and the coefficient above all on the assumption that electrons and holes have the same relaxation time. At 900 K they hold only for a perfect crystal, since a real one's defects can outnumber so few carriers. At 300 and 600 K the gap is too wide for the sums to give them.", "The highest power factor is sought among the dopings of 10¹⁷ to 10²¹ per cm³ that give the coefficient the carriers' own sign, and leave the Fermi level within 0.5 eV of the gap. At 600 and 900 K it is still rising at one of those limits.", "The remaining notes are on the crystal's structure and ground state.", "The crystal lies 40 meV per atom above another structure of this formula, one from the Materials Project in space group Pnnm."]}, "run_times": {"this_property": ["r²SCAN+SOC single point with band energies (5 atoms, 144 k-points, bands at 54 k-points): 18 s on 4 vCPUs (Intel Xeon).", "r²SCAN+SOC single point with band energies, 2 runs (5 atoms, 144 k-points): 5 s (bands at 173 k-points) and 12 s (bands at 219 k-points) on 16 vCPUs.", "BoltzTraP2, band interpolation and Boltzmann transport (5 atoms, 5 bands, 414 irreducible k-points): 8 s on 4 vCPUs (AMD EPYC).", "BoltzTraP2, band interpolation and search for valleys (5 atoms, 5 bands, 414 irreducible k-points): 5 s on 4 vCPUs (AMD EPYC).", "Together these used 6.6 vCPU-minutes."]}}